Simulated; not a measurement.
{"formula": "Fe3Rh2Ir4", "space_group": "C2/m", "property": "band gap", "method": {"name": "HSE06, without phonons or spin–orbit coupling", "program": "dft", "known_error": "In our tests HSE06 closed several narrow gaps, of up to 0.3 eV, and an optical one of 0.75 eV. A zero can also be false where the real crystal has a lower symmetry."}, "notes": ["The remaining notes are on the crystal's structure and ground state.", "r²SCAN puts the magnetic metals Cr, Fe and Co too low in energy beside many of their compounds, so one that has been made can seem unstable, most of all where that element is among its competing phases.", "r²SCAN can give a metal moments that are too large, or that the real one lacks, and can choose the wrong order."], "structure": {"cell": {"a": 8.472, "b": 3.795, "c": 8.002, "beta": 109.17}, "sites": [["Fe", "2a", 0, 0, 0], ["Fe", "4i", 0.3368, 0, 0.4404], ["Rh", "4i", 0.3314, 0, 0.7749], ["Ir", "4i", 0.0055, 0, 0.3378], ["Ir", "4i", 0.3353, 0, 0.112]], "relaxed_in": "r²SCAN", "starting_structure": "a calculated one from the Alexandria database"}, "values": {"band_gap_eV": 0.0}, "ground_state": {"method": "r²SCAN", "program": "dft", "energy_above_hull_meV_per_atom": 70, "band_gap_eV": 0.0, "band_gap_with_spin_orbit_eV": 0.0, "magnetic_order": "antiferromagnetic"}, "run_times": {"this_property": ["HSE06 single point with band energies (18 atoms, 72 k-points, bands at 12 k-points, spin-polarised): 92 s on 16 vCPUs (AMD EPYC).", "HSE06 single point (18 atoms, 72 k-points, spin-polarised): 75 s on 16 vCPUs (AMD EPYC).", "Together these used 45 vCPU-minutes."]}}